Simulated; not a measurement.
{"formula": "GaV2O6", "space_group": "Cm", "property": "lattice thermal conductivity", "of": {"temperature_K": 300}, "method": {"name": "harmonic phonons by finite displacements in r²SCAN+U", "program": "Our DFT code for the forces and phonopy 4.13 for the interpolation, with our own scripts for the force constants and sums", "known_error": "In our tests of r²SCAN, 11 of 136 crystals with a measured structure had an imaginary mode, and in 7 crystals whose lowest mode was at 20i to 73i cm⁻¹, VASP's lay within 9 cm⁻¹ of it."}, "notes": ["Wavevectors q are in the reciprocal axes of the conventional cell.", "The remaining notes are on the crystal's structure and ground state.", "r²SCAN+U can choose the wrong magnetic order, or give one to a crystal that really has none.", "A U can give moments to a compound with one d electron that really has none, as it does the metal SrVO₃, and VO₂, whose ions really pair."], "caution": "The crystal's structure or ground state is in some doubt; see the notes after the results.", "structure": {"cell": {"a": 9.725, "b": 3.319, "c": 6.968, "beta": 95.01}, "sites": [["Ga", "2a", 0, 0, 0], ["V", "2a", 0.2427, 0, 0.6736], ["V", "2a", 0.7269, 0, 0.294], ["O", "2a", 0.091, 0, 0.765], ["O", "2a", 0.1722, 0, 0.3825], ["O", "2a", 0.3675, 0, 0.8583], ["O", "2a", 0.5891, 0, 0.0893], ["O", "2a", 0.7855, 0, 0.5844], ["O", "2a", 0.8737, 0, 0.1889]], "relaxed_in": "r²SCAN+U (U = 1 eV on V)", "starting_structure": "a calculated one from the Alexandria database"}, "values": {"conductivity_W_per_m_K": null}, "ground_state": {"method": "r²SCAN+U", "program": "our DFT code", "energy_above_hull_meV_per_atom": 79, "magnetic_order": "ferromagnetic", "kind_of_order_is_decided_in_this_method": false}, "notes_on_the_results": {"notes": ["No conductivity was calculated, since the Boltzmann equation needs every phonon to be real.", "There are imaginary modes at 6 of the 6 wavevectors that were calculated. The lowest calculated mode is 101i cm⁻¹ at the zone-boundary point q = (1, 0, 0). It has 43% of its kinetic energy on Ga, 43% on O and 14% on V, and moves the atoms mostly along b. O moves furthest. So the crystal would distort at 0 K, unless zero-point motion prevents it. Heat can make such a structure stable, which harmonic phonons can't show.", "The remaining notes are on the crystal's structure and ground state.", "The magnetic order is undecided, since the lowest states are too close to rank with confidence.", "The gap depends on the order: in r²SCAN+U and on the same k-points, another state, with opposed spins and no net moment, has a gap that is 0.08 eV wider."]}, "run_times": {"this_property": ["Our DFT code, r²SCAN+U single point, 145 runs (spin-polarised): from 21 s (9 atoms, 480 k-points) to 2.6 min (18 atoms, 240 k-points) on 16 vCPUs, summing to 2.1 h.", "Our DFT code, PBEsol+U single point, 5 runs (9 atoms, spin-polarised): from 9 s (48 k-points, light settings) to 44 s (384 k-points) on 4 vCPUs (AMD EPYC), summing to 96 s.", "Our DFT code, PBEsol+U search for the lowest filling of the orbitals, 2 runs (9 atoms, 30 k-points, spin-polarised, light settings): 8 to 9 s each on 4 vCPUs (AMD EPYC).", "Our DFT code, PBEsol+U relaxation (9 atoms, 162 k-points, spin-polarised, 10 steps): 20 s on 16 vCPUs (AMD EPYC).", "Our DFT code, PBEsol+U single point with band energies (9 atoms, 384 k-points, bands at 282 k-points, spin-polarised): 29 s on 16 vCPUs (AMD EPYC).", "Our DFT code, PBEsol+U single point with band energies (9 atoms, 384 k-points, bands at 24 k-points, spin-polarised): 50 s on 4 vCPUs (AMD EPYC).", "Our DFT code, PBEsol+U DFPT permittivity and Born charges with their ground state (9 atoms, 384 k-points, 384-point k-mesh for the field's response in a reduced basis, 1,440-point k-mesh for the sum of the electric susceptibility, spin-polarised): 4.3 min on 16 vCPUs (AMD EPYC).", "phonopy, phonon spectrum and thermal properties from given force constants (9 atoms): 4 s on 4 vCPUs (AMD EPYC).", "phonopy, phonon density of states from given force constants (9 atoms): 2 s on 4 vCPUs (AMD EPYC).", "Together these used 35 vCPU-hours."]}}